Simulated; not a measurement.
{"formula": "NiPt", "space_group": "R-3m", "property": "surface energy and work function", "of": {"face": "(0 1 -1 2)", "termination": "NiPt, with NiPt at 2.20 Å beneath it as cut"}, "method": {"name": "r²SCAN on a slab", "program": "dft", "known_error": "In our r²SCAN tests on four faces of Fe and Ni, work functions were 0.25 to 1.0 eV too low, and Fe's mean surface energy matched measurement; other magnets' are untested."}, "notes": ["The slab was started in the crystal's magnetic order, and no other was tried at the face.", "The surface stress is rough: in our test on one face of a metal, it went from 0.8 to 1.9 N/m with the mesh and the thickness.", "The moments are sizes, for each element's outermost atoms, however deep those lie. Each is within a sphere whose radius is about 0.4 of its atom's shortest bond, so a change in that bond at the face changes the value by that alone.", "The cut breaks 16.4 Ni–Ni (2.70 Å), 16.4 Ni–Pt (2.63 Å) and 16.4 Pt–Pt (2.70 Å) bonds per nm², for the two new faces together.", "The slab is bare and stoichiometric. A learned potential (PET-OMat) chose its cut and starting positions, from which r²SCAN relaxed it. A reconstruction may have been missed, and no other thickness was tried.", "The values leave out spin–orbit coupling.", "The remaining notes are on the crystal's structure and ground state.", "r²SCAN can give a metal moments that are too large, or that the real one lacks, and can choose the wrong order."], "caution": "The crystal's structure or ground state is in some doubt; see the notes after the results.", "structure": {"cell": {"a": 2.702, "c": 12.707}, "sites": [["Ni", "3a", 0, 0, 0], ["Pt", "3b", 0, 0, 0.5]], "relaxed_in": "r²SCAN", "starting_structure": "a calculated one from the Materials Project", "slab": {"atoms": 14, "thickness_A": 15.4, "surface_cell": {"a": 2.7, "b": 4.51, "gamma": 90.0}}}, "values": {"surface_energy_J_per_m2": 1.79, "work_function_eV": 5.15, "tensile_surface_stress_averaged_over_directions_N_per_m": 3.1, "outer_atoms_move_out_from_slab_middle_A": {"Pt": -0.01, "Ni": -0.04}, "moment_within_spheres_of_topmost_atoms_μB": {"Ni": 1.08}, "their_moment_within_spheres_in_the_crystal_μB": {"Ni": 1.02}}, "ground_state": {"method": "r²SCAN", "program": "dft", "energy_above_hull_meV_per_atom": 20, "magnetic_order": "ferromagnetic"}, "notes_on_the_results": {"notes": ["The remaining notes are on the crystal's structure and ground state.", "The crystal lies 20 meV per atom above another structure of this formula, one from the Materials Project in space group P4/mmm."]}, "run_times": {"this_property": ["The learned potential PET-OMat, first guess at the structure, which DFT may not use (2 atoms): 8 s on 4 vCPUs (AMD EPYC).", "The learned potential PET-OMat, screening and relaxations of candidate slabs, 3 runs (at most 96 atoms): from 19 s (1 face) to 94 s (12 faces) on 16 vCPUs (AMD EPYC), summing to 2.3 min.", "r²SCAN relaxation in a fixed cell, 4 runs (spin-polarised, cell with vacuum): from 20 s (8 atoms, 196 k-points, 4 steps) to 3.1 min (28 atoms, 70 k-points, 6 steps) on 16 vCPUs (AMD EPYC), summing to 6.3 min.", "r²SCAN single point, 4 runs (spin-polarised): from 51 s (4 atoms, 4,060 k-points) to 3.3 min (14 atoms, 240 k-points, cell with vacuum) on 16 vCPUs (AMD EPYC), summing to 7.7 min.", "r²SCAN single point, 4 runs (spin-polarised): from 55 s (2 atoms, 6,400 k-points) to 2.2 min (2 atoms, 7,200 k-points) on 4 vCPUs (AMD EPYC), summing to 6.4 min.", "Together these used 4.8 vCPU-hours.", "These runs were for 4 cuts of its faces together."]}}